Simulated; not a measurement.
{"formula": "P2O5", "space_group": "Pnma", "property": "point defect", "of": {"defect": "S on O's site", "site": ["O", "4c", 0.1425, 0.25, 0.6635]}, "method": {"name": "r²SCAN+rVV10 supercell at one k-point, searched from several starting structures in PBEsol, corrected for its size, and set against HSE06's band edges", "program": "VASP 6.6.1, with our DFT code for the band edges and the permittivity, and pydefect 0.10.1 for the correction"}, "notes": ["Charges from +4 to −2 were calculated, in a supercell of 112 atoms whose images lie 11.5 Å apart. There, at one mean-value k-point, away from Γ, VASP relaxed 26 defect structures with PBEsol, and then, with r²SCAN+rVV10, the best at each charge that the defect held. A relaxation stops, often at its first step in the second functional, once it is predicted to gain under 4 meV more in the first or 8 meV in the second, and that gain is counted. One that runs out of steps may have up to 50 meV left. The size correction (after Kumagai and Oba) uses a static permittivity of 4.0 to 7.3 by axis. Of three sites it is on the one that is lowest at a charge of 0, by 0.68 and 0.89 eV in PBEsol. Its other charges were started only there, and on another site its levels may differ. Of the four sites that O has, only three were calculated.", "An electron that might trap itself beside it wasn't sought. Only the nearest neighbours are listed, so longer bonds may be left out.", "The remaining notes are on the crystal's structure and ground state.", "The gap in r²SCAN+rVV10 is typically 20 to 30% too narrow, by our tests."], "caution": "Some of these results are doubtful; see the notes after them.", "values": {"stable_charges": null, "transition_levels": null, "formation_energy_with_fermi_level_at_valence_band_top_eV": null, "formation_energy_with_fermi_level_in_mid_gap_eV": null}, "structure": {"cell": {"a": 9.1, "b": 4.899, "c": 7.108}, "sites": [["P", "4c", 0.0943, 0.25, 0.1581], ["P", "4c", 0.2619, 0.25, 0.7972], ["O", "4c", 0.1425, 0.25, 0.6635], ["O", "4c", 0.2257, 0.25, 0.0146], ["O", "4c", 0.4443, 0.25, 0.4133], ["O", "8d", 0.1299, 0.0017, 0.2905]], "relaxed_in": "r²SCAN+rVV10", "starting_structure": "a measured one from the Crystallography Open Database"}, "ground_state": {"method": "r²SCAN+rVV10", "program": "our DFT code", "energy_above_hull_meV_per_atom": 0, "magnetic_order": "none"}, "notes_on_the_results": {"notes": ["The band edges are HSE06's, by our DFT code, 7.4 eV apart. Aligned by the mean electrostatic potential, HSE06's valence-band top lies 0.85 eV below r²SCAN+rVV10's, and its conduction-band bottom 0.47 eV above r²SCAN+rVV10's, whose gap is 6.11 eV with the supercell's settings. Unless it is said below, a deep level stays put while those edges move, so its depth changes by that edge's shift.", "The defect's levels aren't settled, since at a charge of +4 a run didn't finish or didn't settle.", "The study goes on without counting those runs of the defect, so none of the numbers below is settled. As the Fermi level rises through the gap, the defect's charge goes from +2 to +1, then 0, then −2. (+2/+1) lies 0.87 eV above the valence-band top and 6.56 eV below the conduction-band bottom. (+1/0) lies 1.76 eV above the valence-band top and 5.68 eV below the conduction-band bottom. (0/−2) lies 6.25 eV above the valence-band top and 1.18 eV below the conduction-band bottom. It takes more than one electron at once (negative U), and there the charge −1 lies 0.88 eV higher.", "At a charge of 0, it has 1 P at 1.85 Å, where O had 1 P at 1.44 Å, and lies 0.4 Å off the site. At a charge of +1, with one unpaired electron and 77% of the atoms' spin on one S, it has 1 P at 1.97 Å, where O had 1 P at 1.44 Å, and lies 0.3 Å off the site. At a charge of +2, it has 1 O at 1.75 Å and 1 P at 2.05 Å, where O had 1 P at 1.44 Å, and lies 0.7 Å off the site, and one O atom has moved 0.9 Å towards the defect's site. At a charge of −2, it has 1 P at 1.92 Å, where O had 1 P at 1.44 Å, and lies 0.3 Å off the site, and 2 O atoms have moved 1.1 to 1.4 Å away from the defect's site.", "Formation energy, not settled: 0.89 eV with the Fermi level in mid-gap (−1.74 eV at the valence-band top and −1.48 eV at the conduction-band bottom), under the conditions of growth that favour the defect most, with chemical potentials, counted from the elements at 0 K, of −0.16 eV for S and −2.89 eV for O, in equilibrium with solid P₄S₁₀ from the Materials Project. Where the energy is below zero, the defect would form until it had moved the Fermi level.", "At a charge of +1 the defect can capture an electron from the conduction-band bottom, which frees 5.68 eV. Its luminescence isn't settled, since its levels aren't, so these numbers are only for information. The atoms then move, by 2.5 amu^½ Å in mass-weighted distance, and give 1.30 eV to phonons, so the emission peaks at 4.37 eV. Of that relaxation, 0.36 eV is the correction for the cell's size, mostly for the ions' polarisation beyond it. The motion and its forces are only those within the cell. By the forces that set off that motion, the phonons' mean energy is 89 meV, and so the Huang–Rhys factor is 15. That makes the band 0.80 eV wide at half its height in the cold, and 0.83 eV at 300 K. The two states' parabolas cross 3.7 eV up, which is the classical barrier to capture without light. Any error in HSE06's gap passes into these energies.", "At a charge of +4 at least one starting structure didn't settle, or rearranged the whole cell, and is left out."], "on_the_method": {"known_error": "This sort of defect wasn't checked systematically, but donors' levels deeper than 0.1 eV were 0.4 eV from measured ones on average, and anion vacancies' 0.6 eV; formation energies were 0.5 eV off for Schottky and Frenkel pairs, nearly all in halides, and a like calculation of neutral oxygen vacancies was 0.8 eV off."}}, "run_times": {"this_property": ["Our DFT code, r²SCAN single point, 2 runs (28 atoms): 11 s (36 k-points) and 23 s (120 k-points) on 4 vCPUs (Intel Xeon 6975P-C).", "Our DFT code, r²SCAN single point with band energies, 3 runs (28 atoms): from 11 s (72 k-points, bands at 4 k-points) to 34 s (36 k-points, bands at 65 k-points) on 4 vCPUs, summing to 62 s.", "Our DFT code, HSE06 single point with band energies (28 atoms, 16 k-points, bands at 2 k-points): 65 s on 16 vCPUs (AMD EPYC).", "Our DFT code, r²SCAN DFPT Γ-point phonons, permittivity and Born charges with their ground state (28 atoms, 36 k-points, further k-points of its own for the field's response): 40 s on 16 vCPUs (AMD EPYC).", "pydefect, finite-size charge corrections, 26 runs: 2 to 4 s each on 4 vCPUs (AMD EPYC), summing to 63 s.", "Its runs, timed or not, include those on the perfect crystal, and any on an element, but not those behind its hull of competing phases."]}}